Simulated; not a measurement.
{"formula": "MnSn2S3", "space_group": "Pnma", "property": "Bader charges", "method": {"name": "r²SCAN+rVV10, with Bader's analysis of the density", "program": "our DFT code", "known_error": "In our tests on over 100 crystals, our DFT code's and VASP's mean charges of an element differed by 0.01 e in the median, and by about 0.3 e at most, in perchlorates, where our DFT code's match a calculation with all the electrons."}, "notes": ["Sites are numbered by element in the order of the structure's list, and are given only where an element's atoms differ by 0.05 e or more.", "A Bader charge is not an oxidation state: in a salt it's usually smaller, and in an alloy it also counts how the atoms share the space.", "Our own script averages the atoms' charges, and gives any maximum of the density on a bond between two like atoms of a non-metal or metalloid to those atoms.", "The values leave out spin–orbit coupling.", "The remaining notes are on the crystal's structure and ground state.", "Without a U, the gap in r²SCAN+rVV10 of a compound with moments on an open d shell can be several times too narrow.", "r²SCAN+rVV10 can choose the wrong magnetic order, or give one to a crystal that really has none."], "values": {"mean_charges_e": {"Mn": 1.18, "Sn": 1.06, "S": -1.1}, "charges_of_unlike_sites_e": {"Sn1": 1.03, "Sn2": 1.1}, "mean_basin_volumes_Å3": {"Mn": 13.2, "Sn": 24.1, "S": 27.5}}, "structure": {"cell": {"a": 8.435, "b": 4.016, "c": 17.006}, "sites": [["Mn", "4c", 0.1282, 0.25, 0.1301], ["Sn", "4c", 0.0689, 0.25, 0.7364], ["Sn", "4c", 0.1949, 0.25, 0.456], ["S", "4c", 0.02, 0.25, 0.8903], ["S", "4c", 0.1462, 0.25, 0.2716], ["S", "4c", 0.3704, 0.25, 0.0579]], "relaxed_in": "r²SCAN+rVV10", "starting_structure": "a calculated one from the Alexandria database"}, "ground_state": {"method": "r²SCAN+rVV10", "program": "our DFT code", "energy_above_hull_meV_per_atom": 105, "magnetic_order": "antiferromagnetic"}, "run_times": {"this_property": ["Our DFT code, r²SCAN+rVV10 single point with Bader charges (48 atoms, 48 k-points, spin-polarised): 2.5 min on 16 vCPUs (AMD EPYC)."]}}